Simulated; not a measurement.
{"formula": "Hf3Rh2Zn3", "space_group": "P-62m", "property": "optical response and colour of a metal", "method": {"name": "r²SCAN", "program": "dft", "known_error": "In our tests on 21 metals, its reflectance near 633 nm missed the measured one by 4 percentage points in the median, but by 19 to 28 in copper, TiN and AuAl₂, and in an earlier test by 38 in VN."}, "notes": ["The spectrum is that of independent particles, without local fields or spin–orbit coupling. The free electrons' damping isn't calculated, but taken as 0.1 eV. The transitions between bands are smeared by 0.1 eV, and their lifetimes, which would smooth peaks and dips, are left out.", "A reflectance is a flat surface's at normal incidence, and the colour is that of its mirror reflection in daylight. They and ε are means over polarisations. The film is free-standing and has that mean ε, and the sunlight is AM1.5G. The sphere is far smaller than the wavelength, and a value for a range is a mean over photon energy. The dip is the lowest clear local minimum from 390 to 750 nm, and its place is only rough.", "The lowest plasmon is taken as the first energy at which ε₁ rises through zero with an ε₂ under 2, or under 5 if that zero is sharp. The strongest peak of energy loss can lie far higher. Over 8 eV ε₁ often grazes zero, so the plasmon can be many eV wide, and another zero could have counted. Its energy hasn't been tested against measurement."], "values": {"unscreened_plasma_energy_of_free_electrons_eV": 3.72, "least_unscreened_plasma_energy_over_polarisations_eV": 3.16, "polarisation_of_plasmon_and_onset": "along c", "lowest_plasmon_eV": 15.0, "interband_onset_eV": null, "reflectance_percent": {"450 nm": 53, "550 nm": 51, "633 nm": 59, "650 nm": 62}, "permittivity_at_633_nm": {"ε1": -6.3, "ε2": 16}, "dip_in_reflectance": {"wavelength_nm": 490, "reflectance_percent": 48}, "interband_ε2": {"0.5 eV": 90, "0.75 eV": 77, "1 eV": 49, "1.25 eV": 45, "1.5 eV": 26, "2 eV": 15, "3 eV": 14, "5 eV": 9.0}, "plasmonic_quality_−ε1/ε2_at_633_nm": 0.4, "colour_CIELAB": {"L*": 77, "a*": 6, "b*": 0, "C*": 6}, "sunlight_absorbed_by_an_opaque_piece_percent": 37, "daylight_through_a_10_nm_film_percent": 28, "width_of_hyperbolic_range_eV": 0.0, "absorption_of_a_small_sphere_in_water_um2_per_um3": {"400 to 700 nm": 16, "700 to 1350 nm": 4.0}, "mean_interband_ε2_from_800_to_2500_nm": 57}, "structure": {"cell": {"a": 6.993, "c": 3.303}, "sites": [["Hf", "3f", 0.4156, 0, 0], ["Rh", "2d", "1/3", "2/3", 0.5], ["Zn", "3g", 0.7765, 0, 0.5]], "relaxed_in": "r²SCAN", "starting_structure": "a calculated one from the Alexandria database"}, "ground_state": {"method": "r²SCAN", "program": "dft", "energy_above_hull_meV_per_atom": 85, "magnetic_order": "none"}, "notes_on_the_results": {"notes": ["The free electrons' plasma energy is 3.72 eV (3.2 across c and 4.6 along c). The plasmon is given for light polarised along c, where the crystal conducts best. That polarisation's ε₁ first rises through zero at 0.40 eV, but with an ε₂ of 116 that is too damped to count as a plasmon. The lowest zero that is sharp, or has little loss, is the plasmon at 15.00 eV.", "Up to 8 eV, the mean ε₂ of the transitions between bands has a local peak of 98 at 0.6 eV. For light polarised along c, the ε₂ of the transitions between bands is already over 1 at 0.3 eV, the lowest energy that is looked at, so no onset is given. A clear window, in which it stays under 1 just above the plasmon, is looked for only where the plasmon lies under 5 eV.", "At 633 nm, depending on the polarisation, it reflects 57% across c and 64% along c, a contrast of 7 points.", "The absorption of a small sphere of it in water has no strong, clear peak between 0.5 and 5 eV, but rises to 58 μm² per μm³ by 5 eV. The sphere's plasmon needs ε₁ near −3.5 and a small ε₂.", "From 2.16 eV to 2.47 eV, ε₁ is negative for one polarisation and positive for another, and that is the widest of several such stretches. But to count as hyperbolic it has to be larger in size than ε₂ in both, and no such range is 0.05 eV wide. Within that stretch it comes nearest at 2.32 eV, where ε is 1.3 + 17i across c and −3.5 + 11i along c."]}, "run_times": {"this_property": ["r²SCAN single point with independent-particle optics (8 atoms, 637 k-points, 143 bands, k·p interpolation between the k-points): 2.7 min on 4 vCPUs (Intel Xeon)."]}}